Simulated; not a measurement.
{"formula": "Ba8Au2O", "space_group": "C2/m", "property": "Bader charges", "method": {"name": "r²SCAN+rVV10, with Bader's analysis of the density", "program": "our DFT code", "known_error": "In our tests on over 100 crystals, our DFT code's and VASP's mean charges of an element differed by 0.01 e in the median, and by about 0.3 e at most, in perchlorates, where our DFT code's match a calculation with all the electrons."}, "notes": ["Sites are numbered by element in the order of the structure's list, and are given only where an element's atoms differ by 0.05 e or more.", "A Bader charge is not an oxidation state: in a salt it's usually smaller, and in an alloy it also counts how the atoms share the space.", "Our own script averages the atoms' charges, and gives any maximum of the density on a bond between two like atoms of a non-metal or metalloid to those atoms.", "The values leave out spin–orbit coupling.", "The remaining notes are on the crystal's structure and ground state.", "r²SCAN+rVV10 can give a metal moments that are too large, or that the real one lacks, and can choose the wrong order."], "caution": "Some of these results are doubtful; see the notes after them.", "values": {"mean_charges_e": null}, "structure": {"cell": {"a": 15.217, "b": 7.906, "c": 8.125, "beta": 91.02}, "sites": [["Ba", "4i", 0.1963, 0, 0.9114], ["Ba", "4i", 0.2998, 0, 0.408], ["Ba", "8j", 0.0301, 0.2325, 0.2323], ["Au", "4i", 0.1063, 0, 0.5468], ["O", "2a", 0, 0, 0]], "relaxed_in": "r²SCAN+rVV10", "starting_structure": "a calculated one from the Alexandria database"}, "ground_state": {"method": "r²SCAN+rVV10", "program": "our DFT code", "energy_above_hull_meV_per_atom": 65, "magnetic_order": "ferromagnetic", "kind_of_order_is_decided_in_this_method": false}, "notes_on_the_results": {"notes": ["A run for this analysis departs from the ground state's: a moment differs by 0.36 μB. So one of the two isn't converged, or they are in different states. For that reason its figures, which follow, don't count as the crystal's values.", "Bader charges, in e, as each element's mean: Ba +0.64, Au −1.69 and O −1.49.", "The density has maxima away from the nuclei, whose 0.28 electrons per formula unit belong to no atom.", "Where an element's atoms differ, their charges by site are: Ba1 +0.51, Ba2 +0.69 and Ba3 +0.69.", "The atoms' regions have mean volumes, in Å³, of: Ba 46.6, Au 45.6 and O 17.7.", "The remaining notes are on the crystal's structure and ground state.", "The magnetic order is undecided, since a rougher run with opposed spins, which are slight within the atomic spheres, ended near or below parallel spins and wasn't followed up."]}, "run_times": {"this_property": ["Our DFT code, r²SCAN+rVV10 single point with Bader charges (11 atoms, 200 k-points, spin-polarised): 6.9 min on 16 vCPUs (AMD EPYC)."]}}